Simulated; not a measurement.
{"formula": "Sc3AgC", "space_group": "Pm-3m", "property": "optical response and colour of a metal", "method": {"name": "r²SCAN", "program": "dft", "known_error": "In our tests on 21 metals, its reflectance near 633 nm missed the measured one by 4 percentage points in the median, but by 19 to 28 in copper, TiN and AuAl₂, and in an earlier test by 38 in VN."}, "notes": ["The spectrum is that of independent particles, without local fields or spin–orbit coupling. The free electrons' damping isn't calculated, but taken as 0.1 eV. The transitions between bands are smeared by 0.1 eV, and their lifetimes, which would smooth peaks and dips, are left out.", "A reflectance is a flat surface's at normal incidence, and the colour is that of its mirror reflection in daylight. They and ε are means over polarisations. The film is free-standing and has that mean ε, and the sunlight is AM1.5G. The sphere is far smaller than the wavelength, and a value for a range is a mean over photon energy.", "r²SCAN puts the filled d bands of Ag too high, so any transitions from them begin too low, in a true metal by some tenths of an eV. These are the figures of the magnetic order that is given, and can change much with that order. The plasma energy and colour can be far off if the moments are false.", "The lowest plasmon is taken as the first energy at which ε₁ rises through zero with an ε₂ under 2, or under 5 if that zero is sharp. The strongest peak of energy loss can lie far higher. Over 8 eV ε₁ often grazes zero, so the plasmon can be many eV wide, and another zero could have counted. Its energy hasn't been tested against measurement."], "caution": "The crystal's structure or ground state is in some doubt; see the notes after the results.", "structure": {"cell": {"a": 4.513}, "sites": [["Sc", "3c", 0, 0.5, 0.5], ["Ag", "1a", 0, 0, 0], ["C", "1b", 0.5, 0.5, 0.5]], "relaxed_in": "r²SCAN", "starting_structure": "a calculated one from the Open Quantum Materials Database"}, "values": {"unscreened_plasma_energy_of_free_electrons_eV": 2.81, "lowest_plasmon_eV": 12.89, "interband_onset_eV": null, "reflectance_percent": {"450 nm": 48, "550 nm": 50, "633 nm": 41, "650 nm": 39}, "permittivity_at_633_nm": {"ε1": 12, "ε2": 12}, "interband_ε2": {"0.5 eV": 27, "0.75 eV": 13, "1 eV": 11, "1.25 eV": 9.4, "1.5 eV": 11, "2 eV": 13, "3 eV": 12, "5 eV": 7.3}, "colour_CIELAB": {"L*": 75, "a*": -7, "b*": -1, "C*": 8}, "sunlight_absorbed_by_an_opaque_piece_percent": 55, "daylight_through_a_10_nm_film_percent": 23, "absorption_of_a_small_sphere_in_water_um2_per_um3": {"400 to 700 nm": 15, "700 to 1350 nm": 7.3}, "mean_interband_ε2_from_800_to_2500_nm": 12}, "ground_state": {"method": "r²SCAN", "program": "dft", "energy_above_hull_meV_per_atom": 19, "magnetic_order": "ferromagnetic"}, "notes_on_the_results": {"notes": ["The mean ε₁ first rises through zero at 0.94 eV, but with an ε₂ of 12 that is too damped to count as a plasmon. The lowest zero that is sharp, or has little loss, is the plasmon at 12.89 eV.", "Up to 8 eV, the mean ε₂ of the transitions between bands has local peaks of 22 at 2.3 eV and 9.2 at 5.2 eV. It is already over 1 at 0.3 eV, the lowest energy that is looked at, so no onset is given. A clear window, in which it stays under 1 just above the plasmon, is looked for only where the plasmon lies under 5 eV.", "Between 0.5 and 5 eV, a small sphere of it in water absorbs with its most prominent peak at 3.84 eV, where its cross-section for each volume is 51 μm² per μm³ and ε is 0.00 + 5.9i. The sphere's plasmon needs ε₁ near −3.5 and a small ε₂.", "The remaining notes are on the crystal's structure and ground state.", "The crystal lies 19 meV per atom above another structure of this formula, one from OQMD in space group I4/mcm.", "DFT often gives a metal weak moments that the real one lacks, so this one's may not be real."]}, "run_times": {"this_property": ["r²SCAN single point with independent-particle optics (5 atoms, 11×11×11 k-mesh, 72 bands, k·p interpolation between the k-points, spin-polarised): 41 s on 4 vCPUs (Intel Xeon)."]}}